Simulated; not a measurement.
{"series": "Short-range repulsion between Os and another atom", "what_changes": "the other atom's element", "about": "These values are gathered from the members' own records, and the series may have further members that aren't given here. A pair of members is compared in the methods that have both. The methods disagree on it if two put it in opposite orders, each by more than any stated margin, and it's otherwise too close to tell if one is within that margin. Signs are counted likewise. A percentage is null where the mean size is within the margin. Agreement between methods doesn't show that they're right.", "quantities": [{"quantity": "the closest approach at 10 eV, in Å", "methods_and_checks": [{"for": ["H", "He", "Li", "Be", "B", "C", "N", "O", "F", "Ne", "Na", "Mg", "Al", "Si", "P", "S", "Cl", "Ar", "K", "Ca", "Sc", "Ti", "V", "Cr", "Mn", "Fe", "Co", "Ni", "Cu", "Zn", "Ga", "Ge", "As", "Se", "Br", "Kr", "Rb", "Sr", "Y", "Zr", "Nb", "Mo", "Ru", "Rh", "Pd", "Ag", "Cd", "In", "Sn", "Sb", "Te", "I", "Xe", "Cs", "Ba", "La", "Lu", "Hf", "Ta", "W", "Re", "Os", "Ir", "Pt", "Au", "Hg", "Tl", "Pb", "Bi"], "about": "All-electron calculations in PySCF, spin-unrestricted, with scalar relativity (spin-free X2C), Gaussian nuclei, density fitting and no spin–orbit coupling. The basis is Dyall's uncontracted all-electron triple-zeta one, to which we added even-tempered diffuse functions, and d and f functions in its gaps. It has no counterpoise correction. Of the functionals, r²SCAN is the main one, and only ωB97M-V has a term for dispersion. At each distance r²SCAN searched the spins and the numbers of filled σ, π, δ and φ orbitals, in the like double-zeta basis, with real orbitals and the symmetry C2v. It moved one electron at a time, tried the neighbouring distances' configurations and orbitals, and tried opposite spins on the two atoms. The other methods ranked up to twelve of its configurations within 2 eV of its lowest, in that basis. Its own lowest few and each of theirs were then run in the triple-zeta basis, where each method gives its lowest. They all start from r²SCAN's orbitals, so they can miss a state that it puts higher or lacks, as where Hartree–Fock would part the two spins further, or slide into another of the same symmetry. No solution's stability was tested, so one may be a saddle point, and too high. For each free atom, up to eight within 2 eV were run in every method. A d-block atom was also run from every high-spin filling of its s and d orbitals, and of their hybrids. Under about 100 eV, Hartree–Fock then made a like search of its own for the pair, and gives the lower of its two results. MP2 and CCSD(T) weren't run on that search's states. The turning point of a head-on collision with that energy in the centre-of-mass frame, by interpolating each method's energies. MP2 and CCSD(T) freeze the inner shells of heavy pairs. Hartree–Fock has no correlation, so it's also tallied apart. Pairs of noble gases missed our check against 26 curves of 14 pairs, which were fitted to the scattering of fast beams between 1954 and 1974, and mostly come from one review (Leonas, Sov. Phys. Usp. 15, 266 (1973)). At the middles of those curves, from 0.4 to 78 eV, r²SCAN's closest approach is off by a mean 5.4% (the mark was 5%, the signed mean is +3.7% and the worst 13%), CCSD(T)'s by 5.4% and the ZBL formula's by 9.7%. In its changes between pairs, of a mean 0.61 Å, r²SCAN is off by 21% (the mark was a third), with the right sign in 219 of the 222 over 0.1 Å. Other pairs are unchecked."}, {"for": ["Tc"], "about": "All-electron calculations in PySCF, spin-unrestricted, with scalar relativity (spin-free X2C), Gaussian nuclei, density fitting and no spin–orbit coupling. The basis is Dyall's uncontracted all-electron triple-zeta one, to which we added even-tempered diffuse functions, and d and f functions in its gaps. It has no counterpoise correction. Of the functionals, r²SCAN is the main one, and only ωB97M-V has a term for dispersion. At each distance r²SCAN searched the spins and the numbers of filled σ, π, δ and φ orbitals, in the like double-zeta basis, with real orbitals and the symmetry C2v. It moved one electron at a time, tried the neighbouring distances' configurations and orbitals, and tried opposite spins on the two atoms. The other methods ranked up to twelve of its configurations within 2 eV of its lowest, in that basis. Its own lowest few and each of theirs were then run in the triple-zeta basis, where each method gives its lowest. They all start from r²SCAN's orbitals, so they can miss a state that it puts higher or lacks, as where Hartree–Fock would part the two spins further, or slide into another of the same symmetry. No solution's stability was tested, so one may be a saddle point, and too high. For each free atom, up to eight within 2 eV were run in every method. A d-block atom was also run from every high-spin filling of its s and d orbitals, and of their hybrids. Under about 100 eV, Hartree–Fock then made a like search of its own for the pair, and gives the lower of its two results. MP2 and CCSD(T) weren't run on that search's states. Since r²SCAN doesn't keep Tc's d⁵s², every method, with MP2 and CCSD(T), was also run under about 15 eV from the free atoms' Hartree–Fock orbitals, with Tc in that state and any spins opposed, and gives its lowest result. The turning point of a head-on collision with that energy in the centre-of-mass frame, by interpolating each method's energies. MP2 and CCSD(T) freeze the inner shells of heavy pairs. Hartree–Fock has no correlation, so it's also tallied apart. Pairs of noble gases missed our check against 26 curves of 14 pairs, which were fitted to the scattering of fast beams between 1954 and 1974, and mostly come from one review (Leonas, Sov. Phys. Usp. 15, 266 (1973)). At the middles of those curves, from 0.4 to 78 eV, r²SCAN's closest approach is off by a mean 5.4% (the mark was 5%, the signed mean is +3.7% and the worst 13%), CCSD(T)'s by 5.4% and the ZBL formula's by 9.7%. In its changes between pairs, of a mean 0.61 Å, r²SCAN is off by 21% (the mark was a third), with the right sign in 219 of the 222 over 0.1 Å. Other pairs are unchecked."}], "members": [{"member": "H", "r²SCAN": 0.933, "LDA": 0.923, "PBE0": 0.934, "ωB97M-V": 0.934, "Hartree–Fock": 0.961, "MP2": 0.93, "CCSD(T)": 0.933}, {"member": "He", "r²SCAN": 1.11, "LDA": 1.083, "PBE0": 1.108, "ωB97M-V": 1.112, "Hartree–Fock": 1.151, "MP2": 1.107, "CCSD(T)": 1.113}, {"member": "Li", "r²SCAN": 1.215, "LDA": 1.179, "PBE0": 1.216, "ωB97M-V": 1.218, "Hartree–Fock": 1.273, "MP2": 1.212, "CCSD(T)": 1.218}, {"member": "Be", "r²SCAN": 1.248, "LDA": 1.222, "PBE0": 1.252, "ωB97M-V": 1.26, "Hartree–Fock": 1.308, "MP2": 1.253, "CCSD(T)": 1.263}, {"member": "B", "r²SCAN": 1.195, "LDA": 1.174, "PBE0": 1.196, "ωB97M-V": 1.199, "Hartree–Fock": 1.243, "MP2": 1.192, "CCSD(T)": 1.205}, {"member": "C", "r²SCAN": 1.162, "LDA": 1.143, "PBE0": 1.162, "ωB97M-V": 1.165, "Hartree–Fock": 1.203, "MP2": 1.158, "CCSD(T)": 1.169}, {"member": "N", "r²SCAN": 1.168, "LDA": 1.145, "PBE0": 1.166, "ωB97M-V": 1.169, "Hartree–Fock": 1.222, "MP2": 1.161, "CCSD(T)": 1.172}, {"member": "O", "r²SCAN": 1.182, "LDA": 1.157, "PBE0": 1.183, "ωB97M-V": 1.185, "Hartree–Fock": 1.238, "MP2": 1.173, "CCSD(T)": 1.184}, {"member": "F", "r²SCAN": 1.273, "LDA": 1.244, "PBE0": 1.274, "ωB97M-V": 1.277, "Hartree–Fock": 1.32, "MP2": 1.268, "CCSD(T)": 1.276}, {"member": "Ne", "r²SCAN": 1.47, "LDA": 1.442, "PBE0": 1.474, "ωB97M-V": 1.479, "Hartree–Fock": 1.513, "MP2": 1.478, "CCSD(T)": 1.48}, {"member": "Na", "r²SCAN": 1.525, "LDA": 1.49, "PBE0": 1.531, "ωB97M-V": 1.534, "Hartree–Fock": 1.594, "MP2": 1.537, "CCSD(T)": 1.539}, {"member": "Mg", "r²SCAN": 1.551, "LDA": 1.527, "PBE0": 1.561, "ωB97M-V": 1.573, "Hartree–Fock": 1.615, "MP2": 1.571, "CCSD(T)": 1.577}, {"member": "Al", "r²SCAN": 1.509, "LDA": 1.482, "PBE0": 1.515, "ωB97M-V": 1.518, "Hartree–Fock": 1.572, "MP2": 1.52, "CCSD(T)": 1.529}, {"member": "Si", "r²SCAN": 1.467, "LDA": 1.443, "PBE0": 1.47, "ωB97M-V": 1.474, "Hartree–Fock": 1.534, "MP2": 1.464, "CCSD(T)": 1.479}, {"member": "P", "r²SCAN": 1.452, "LDA": 1.426, "PBE0": 1.455, "ωB97M-V": 1.457, "Hartree–Fock": 1.526, "MP2": 1.445, "CCSD(T)": 1.459}, {"member": "S", "r²SCAN": 1.446, "LDA": 1.416, "PBE0": 1.449, "ωB97M-V": 1.453, "Hartree–Fock": 1.524, "MP2": 1.431, "CCSD(T)": 1.45}, {"member": "Cl", "r²SCAN": 1.489, "LDA": 1.462, "PBE0": 1.494, "ωB97M-V": 1.502, "Hartree–Fock": 1.553, "MP2": 1.484, "CCSD(T)": 1.501}, {"member": "Ar", "r²SCAN": 1.619, "LDA": 1.58, "PBE0": 1.622, "ωB97M-V": 1.634, "Hartree–Fock": 1.704, "MP2": 1.616, "CCSD(T)": 1.635}, {"member": "K", "r²SCAN": 1.576, "LDA": 1.538, "PBE0": 1.582, "ωB97M-V": 1.593, "Hartree–Fock": 1.704, "MP2": 1.571, "CCSD(T)": 1.596}, {"member": "Ca", "r²SCAN": 1.498, "LDA": 1.462, "PBE0": 1.507, "ωB97M-V": 1.524, "Hartree–Fock": 1.636, "MP2": 1.502, "CCSD(T)": 1.535}, {"member": "Sc", "r²SCAN": 1.419, "LDA": 1.389, "PBE0": 1.426, "ωB97M-V": 1.439, "Hartree–Fock": 1.538, "MP2": 1.398, "CCSD(T)": 1.433}, {"member": "Ti", "r²SCAN": 1.387, "LDA": 1.353, "PBE0": 1.39, "ωB97M-V": 1.402, "Hartree–Fock": 1.511, "MP2": 1.349, "CCSD(T)": 1.391}, {"member": "V", "r²SCAN": 1.391, "LDA": 1.357, "PBE0": 1.399, "ωB97M-V": 1.407, "Hartree–Fock": 1.543, "MP2": 1.338, "CCSD(T)": 1.39}, {"member": "Cr", "r²SCAN": 1.421, "LDA": 1.379, "PBE0": 1.431, "ωB97M-V": 1.437, "Hartree–Fock": 1.598, "MP2": 1.376, "CCSD(T)": 1.423}, {"member": "Mn", "r²SCAN": 1.43, "LDA": 1.387, "PBE0": 1.448, "ωB97M-V": 1.463, "Hartree–Fock": 1.671, "MP2": 1.413, "CCSD(T)": 1.465}, {"member": "Fe", "r²SCAN": 1.434, "LDA": 1.391, "PBE0": 1.452, "ωB97M-V": 1.465, "Hartree–Fock": 1.655, "MP2": 1.405, "CCSD(T)": 1.465}, {"member": "Co", "r²SCAN": 1.457, "LDA": 1.409, "PBE0": 1.473, "ωB97M-V": 1.486, "Hartree–Fock": 1.651, "MP2": 1.415, "CCSD(T)": 1.479}, {"member": "Ni", "r²SCAN": 1.481, "LDA": 1.445, "PBE0": 1.498, "ωB97M-V": 1.51, "Hartree–Fock": 1.641, "MP2": 1.464, "CCSD(T)": 1.506}, {"member": "Cu", "r²SCAN": 1.543, "LDA": 1.519, "PBE0": 1.561, "ωB97M-V": 1.57, "Hartree–Fock": 1.641, "MP2": 1.566, "CCSD(T)": 1.57}, {"member": "Zn", "r²SCAN": 1.608, "LDA": 1.584, "PBE0": 1.622, "ωB97M-V": 1.634, "Hartree–Fock": 1.681, "MP2": 1.619, "CCSD(T)": 1.632}, {"member": "Ga", "r²SCAN": 1.584, "LDA": 1.562, "PBE0": 1.595, "ωB97M-V": 1.603, "Hartree–Fock": 1.656, "MP2": 1.592, "CCSD(T)": 1.603}, {"member": "Ge", "r²SCAN": 1.563, "LDA": 1.537, "PBE0": 1.569, "ωB97M-V": 1.575, "Hartree–Fock": 1.638, "MP2": 1.554, "CCSD(T)": 1.571}, {"member": "As", "r²SCAN": 1.559, "LDA": 1.53, "PBE0": 1.563, "ωB97M-V": 1.569, "Hartree–Fock": 1.643, "MP2": 1.561, "CCSD(T)": 1.573}, {"member": "Se", "r²SCAN": 1.564, "LDA": 1.531, "PBE0": 1.567, "ωB97M-V": 1.574, "Hartree–Fock": 1.642, "MP2": 1.559, "CCSD(T)": 1.574}, {"member": "Br", "r²SCAN": 1.606, "LDA": 1.581, "PBE0": 1.61, "ωB97M-V": 1.619, "Hartree–Fock": 1.668, "MP2": 1.611, "CCSD(T)": 1.621}, {"member": "Kr", "r²SCAN": 1.723, "LDA": 1.685, "PBE0": 1.725, "ωB97M-V": 1.737, "Hartree–Fock": 1.804, "MP2": 1.722, "CCSD(T)": 1.739}, {"member": "Rb", "r²SCAN": 1.681, "LDA": 1.645, "PBE0": 1.683, "ωB97M-V": 1.692, "Hartree–Fock": 1.796, "MP2": 1.674, "CCSD(T)": 1.695}, {"member": "Sr", "r²SCAN": 1.617, "LDA": 1.584, "PBE0": 1.623, "ωB97M-V": 1.639, "Hartree–Fock": 1.732, "MP2": 1.598, "CCSD(T)": 1.635}, {"member": "Y", "r²SCAN": 1.543, "LDA": 1.515, "PBE0": 1.545, "ωB97M-V": 1.557, "Hartree–Fock": 1.634, "MP2": 1.53, "CCSD(T)": 1.556}, {"member": "Zr", "r²SCAN": 1.507, "LDA": 1.476, "PBE0": 1.506, "ωB97M-V": 1.517, "Hartree–Fock": 1.585, "MP2": 1.492, "CCSD(T)": 1.512}, {"member": "Nb", "r²SCAN": 1.506, "LDA": 1.473, "PBE0": 1.507, "ωB97M-V": 1.512, "Hartree–Fock": 1.606, "MP2": 1.466, "CCSD(T)": 1.499}, {"member": "Mo", "r²SCAN": 1.526, "LDA": 1.49, "PBE0": 1.529, "ωB97M-V": 1.534, "Hartree–Fock": 1.651, "MP2": 1.487, "CCSD(T)": 1.523}, {"member": "Tc", "r²SCAN": 1.52, "LDA": 1.486, "PBE0": 1.523, "ωB97M-V": 1.532, "Hartree–Fock": 1.665, "MP2": 1.505, "CCSD(T)": 1.535}, {"member": "Ru", "r²SCAN": 1.532, "LDA": 1.496, "PBE0": 1.536, "ωB97M-V": 1.541, "Hartree–Fock": 1.673, "MP2": 1.514, "CCSD(T)": 1.541}, {"member": "Rh", "r²SCAN": 1.558, "LDA": 1.519, "PBE0": 1.561, "ωB97M-V": 1.567, "Hartree–Fock": 1.688, "MP2": 1.539, "CCSD(T)": 1.566}, {"member": "Pd", "r²SCAN": 1.626, "LDA": 1.595, "PBE0": 1.639, "ωB97M-V": 1.656, "Hartree–Fock": 1.719, "MP2": 1.632, "CCSD(T)": 1.648}, {"member": "Ag", "r²SCAN": 1.714, "LDA": 1.679, "PBE0": 1.727, "ωB97M-V": 1.739, "Hartree–Fock": 1.794, "MP2": 1.73, "CCSD(T)": 1.742}, {"member": "Cd", "r²SCAN": 1.775, "LDA": 1.745, "PBE0": 1.786, "ωB97M-V": 1.797, "Hartree–Fock": 1.847, "MP2": 1.791, "CCSD(T)": 1.8}, {"member": "In", "r²SCAN": 1.746, "LDA": 1.718, "PBE0": 1.755, "ωB97M-V": 1.766, "Hartree–Fock": 1.826, "MP2": 1.755, "CCSD(T)": 1.765}, {"member": "Sn", "r²SCAN": 1.731, "LDA": 1.697, "PBE0": 1.736, "ωB97M-V": 1.743, "Hartree–Fock": 1.813, "MP2": 1.73, "CCSD(T)": 1.742}, {"member": "Sb", "r²SCAN": 1.721, "LDA": 1.686, "PBE0": 1.724, "ωB97M-V": 1.732, "Hartree–Fock": 1.815, "MP2": 1.714, "CCSD(T)": 1.725}, {"member": "Te", "r²SCAN": 1.721, "LDA": 1.683, "PBE0": 1.724, "ωB97M-V": 1.733, "Hartree–Fock": 1.796, "MP2": 1.695, "CCSD(T)": 1.721}, {"member": "I", "r²SCAN": 1.743, "LDA": 1.714, "PBE0": 1.746, "ωB97M-V": 1.757, "Hartree–Fock": 1.812, "MP2": 1.75, "CCSD(T)": 1.761}, {"member": "Xe", "r²SCAN": 1.83, "LDA": 1.792, "PBE0": 1.831, "ωB97M-V": 1.842, "Hartree–Fock": 1.919, "MP2": 1.832, "CCSD(T)": 1.847}, {"member": "Cs", "r²SCAN": 1.762, "LDA": 1.727, "PBE0": 1.764, "ωB97M-V": 1.773, "Hartree–Fock": 1.873, "MP2": 1.759, "CCSD(T)": 1.779}, {"member": "Ba", "r²SCAN": 1.676, "LDA": 1.647, "PBE0": 1.682, "ωB97M-V": 1.694, "Hartree–Fock": 1.788, "MP2": 1.671, "CCSD(T)": 1.697}, {"member": "La", "r²SCAN": 1.596, "LDA": 1.568, "PBE0": 1.601, "ωB97M-V": 1.608, "Hartree–Fock": 1.694, "MP2": 1.589, "CCSD(T)": 1.616}, {"member": "Lu", "r²SCAN": 1.566, "LDA": 1.538, "PBE0": 1.575, "ωB97M-V": 1.589, "Hartree–Fock": 1.669, "MP2": 1.546, "CCSD(T)": 1.582}, {"member": "Hf", "r²SCAN": 1.54, "LDA": 1.512, "PBE0": 1.545, "ωB97M-V": 1.557, "Hartree–Fock": 1.626}, {"member": "Ta", "r²SCAN": 1.534, "LDA": 1.506, "PBE0": 1.539, "ωB97M-V": 1.55, "Hartree–Fock": 1.631}, {"member": "W", "r²SCAN": 1.555, "LDA": 1.521, "PBE0": 1.559, "ωB97M-V": 1.565, "Hartree–Fock": 1.675}, {"member": "Re", "r²SCAN": 1.565, "LDA": 1.534, "PBE0": 1.572, "ωB97M-V": 1.586, "Hartree–Fock": 1.706, "MP2": 1.553, "CCSD(T)": 1.585}, {"member": "Os", "r²SCAN": 1.572, "LDA": 1.539, "PBE0": 1.577, "ωB97M-V": 1.589, "Hartree–Fock": 1.701, "MP2": 1.555, "CCSD(T)": 1.587}, {"member": "Ir", "r²SCAN": 1.592, "LDA": 1.555, "PBE0": 1.594, "ωB97M-V": 1.604, "Hartree–Fock": 1.71, "MP2": 1.576, "CCSD(T)": 1.602}, {"member": "Pt", "r²SCAN": 1.636, "LDA": 1.601, "PBE0": 1.644, "ωB97M-V": 1.655, "Hartree–Fock": 1.736, "MP2": 1.624, "CCSD(T)": 1.65}, {"member": "Au", "r²SCAN": 1.72, "LDA": 1.691, "PBE0": 1.734, "ωB97M-V": 1.747, "Hartree–Fock": 1.802, "MP2": 1.725, "CCSD(T)": 1.744}, {"member": "Hg", "r²SCAN": 1.822, "LDA": 1.791, "PBE0": 1.831, "ωB97M-V": 1.842, "Hartree–Fock": 1.896, "MP2": 1.827, "CCSD(T)": 1.846}, {"member": "Tl", "r²SCAN": 1.803, "LDA": 1.769, "PBE0": 1.81, "ωB97M-V": 1.82, "Hartree–Fock": 1.883, "MP2": 1.807, "CCSD(T)": 1.819}, {"member": "Pb", "r²SCAN": 1.787, "LDA": 1.753, "PBE0": 1.793, "ωB97M-V": 1.803, "Hartree–Fock": 1.875, "MP2": 1.794, "CCSD(T)": 1.8}, {"member": "Bi", "r²SCAN": 1.786, "LDA": 1.747, "PBE0": 1.788, "ωB97M-V": 1.797, "Hartree–Fock": 1.883, "MP2": 1.79, "CCSD(T)": 1.795}], "agreement": {"margin": 0.005, "all methods but Hartree–Fock": {"on_each_member's_sign": {"agree": 70, "disagree": 0}, "on_each_pair's_order": {"agree": 2288, "disagree": 51, "too_close_to_tell": 76}}, "all methods": {"on_each_member's_sign": {"agree": 70, "disagree": 0}, "on_each_pair's_order": {"agree": 2108, "disagree": 207, "too_close_to_tell": 100}}, "LDA against r²SCAN": {"on_each_member's_sign": {"agree": 70, "disagree": 0}, "on_each_pair's_order": {"agree": 2344, "disagree": 3, "too_close_to_tell": 68}, "mean_difference": -0.0314, "mean_absolute_difference_as_percent_of_the_mean_size": 2.0, "mean_absolute_difference_in_changes_between_members_as_percent_of_their_mean_size": 3.5}, "PBE0 against r²SCAN": {"on_each_member's_sign": {"agree": 70, "disagree": 0}, "on_each_pair's_order": {"agree": 2347, "disagree": 0, "too_close_to_tell": 68}, "mean_difference": 0.00574, "mean_absolute_difference_as_percent_of_the_mean_size": 0.4, "mean_absolute_difference_in_changes_between_members_as_percent_of_their_mean_size": 2.6}, "ωB97M-V against r²SCAN": {"on_each_member's_sign": {"agree": 70, "disagree": 0}, "on_each_pair's_order": {"agree": 2336, "disagree": 13, "too_close_to_tell": 66}, "mean_difference": 0.0145, "mean_absolute_difference_as_percent_of_the_mean_size": 0.9, "mean_absolute_difference_in_changes_between_members_as_percent_of_their_mean_size": 4.4}, "MP2 against r²SCAN": {"on_each_member's_sign": {"agree": 67, "disagree": 0}, "on_each_pair's_order": {"agree": 2112, "disagree": 36, "too_close_to_tell": 63}, "mean_difference": -0.00706, "mean_absolute_difference_as_percent_of_the_mean_size": 0.8, "mean_absolute_difference_in_changes_between_members_as_percent_of_their_mean_size": 8.4}, "CCSD(T) against r²SCAN": {"on_each_member's_sign": {"agree": 67, "disagree": 0}, "on_each_pair's_order": {"agree": 2132, "disagree": 15, "too_close_to_tell": 64}, "mean_difference": 0.0138, "mean_absolute_difference_as_percent_of_the_mean_size": 0.9, "mean_absolute_difference_in_changes_between_members_as_percent_of_their_mean_size": 5.1}, "Hartree–Fock against r²SCAN": {"on_each_member's_sign": {"agree": 70, "disagree": 0}, "on_each_pair's_order": {"agree": 2172, "disagree": 151, "too_close_to_tell": 92}, "mean_difference": 0.0961, "mean_absolute_difference_as_percent_of_the_mean_size": 6.3, "mean_absolute_difference_in_changes_between_members_as_percent_of_their_mean_size": 21.6}}}, {"quantity": "the closest approach at 100 eV, in Å", "methods_and_checks": [{"for": ["H", "He", "Li", "Be", "B", "C", "N", "O", "F", "Ne", "Na", "Mg", "Al", "Si", "P", "S", "Cl", "Ar", "K", "Ca", "Sc", "Ti", "V", "Cr", "Mn", "Fe", "Co", "Ni", "Cu", "Zn", "Ga", "Ge", "As", "Se", "Br", "Kr", "Rb", "Sr", "Y", "Zr", "Nb", "Mo", "Ru", "Rh", "Pd", "Ag", "Cd", "In", "Sn", "Sb", "Te", "I", "Xe", "Cs", "Ba", "La", "Lu", "Hf", "Ta", "W", "Re", "Os", "Ir", "Pt", "Au", "Hg", "Tl", "Pb", "Bi"], "about": "All-electron calculations in PySCF, spin-unrestricted, with scalar relativity (spin-free X2C), Gaussian nuclei, density fitting and no spin–orbit coupling. The basis is Dyall's uncontracted all-electron triple-zeta one, to which we added even-tempered diffuse functions, and d and f functions in its gaps. It has no counterpoise correction. Of the functionals, r²SCAN is the main one, and only ωB97M-V has a term for dispersion. At each distance r²SCAN searched the spins and the numbers of filled σ, π, δ and φ orbitals, in the like double-zeta basis, with real orbitals and the symmetry C2v. It moved one electron at a time, tried the neighbouring distances' configurations and orbitals, and tried opposite spins on the two atoms. The other methods ranked up to twelve of its configurations within 2 eV of its lowest, in that basis. Its own lowest few and each of theirs were then run in the triple-zeta basis, where each method gives its lowest. They all start from r²SCAN's orbitals, so they can miss a state that it puts higher or lacks, as where Hartree–Fock would part the two spins further, or slide into another of the same symmetry. No solution's stability was tested, so one may be a saddle point, and too high. For each free atom, up to eight within 2 eV were run in every method. A d-block atom was also run from every high-spin filling of its s and d orbitals, and of their hybrids. Under about 100 eV, Hartree–Fock then made a like search of its own for the pair, and gives the lower of its two results. MP2 and CCSD(T) weren't run on that search's states. The turning point of a head-on collision with that energy in the centre-of-mass frame, by interpolating each method's energies. MP2 and CCSD(T) freeze the inner shells of heavy pairs. Hartree–Fock has no correlation, so it's also tallied apart. Pairs of noble gases missed our check against 26 curves of 14 pairs, which were fitted to the scattering of fast beams between 1954 and 1974, and mostly come from one review (Leonas, Sov. Phys. Usp. 15, 266 (1973)). At the middles of those curves, from 0.4 to 78 eV, r²SCAN's closest approach is off by a mean 5.4% (the mark was 5%, the signed mean is +3.7% and the worst 13%), CCSD(T)'s by 5.4% and the ZBL formula's by 9.7%. In its changes between pairs, of a mean 0.61 Å, r²SCAN is off by 21% (the mark was a third), with the right sign in 219 of the 222 over 0.1 Å. Other pairs are unchecked."}, {"for": ["Tc"], "about": "All-electron calculations in PySCF, spin-unrestricted, with scalar relativity (spin-free X2C), Gaussian nuclei, density fitting and no spin–orbit coupling. The basis is Dyall's uncontracted all-electron triple-zeta one, to which we added even-tempered diffuse functions, and d and f functions in its gaps. It has no counterpoise correction. Of the functionals, r²SCAN is the main one, and only ωB97M-V has a term for dispersion. At each distance r²SCAN searched the spins and the numbers of filled σ, π, δ and φ orbitals, in the like double-zeta basis, with real orbitals and the symmetry C2v. It moved one electron at a time, tried the neighbouring distances' configurations and orbitals, and tried opposite spins on the two atoms. The other methods ranked up to twelve of its configurations within 2 eV of its lowest, in that basis. Its own lowest few and each of theirs were then run in the triple-zeta basis, where each method gives its lowest. They all start from r²SCAN's orbitals, so they can miss a state that it puts higher or lacks, as where Hartree–Fock would part the two spins further, or slide into another of the same symmetry. No solution's stability was tested, so one may be a saddle point, and too high. For each free atom, up to eight within 2 eV were run in every method. A d-block atom was also run from every high-spin filling of its s and d orbitals, and of their hybrids. Under about 100 eV, Hartree–Fock then made a like search of its own for the pair, and gives the lower of its two results. MP2 and CCSD(T) weren't run on that search's states. Since r²SCAN doesn't keep Tc's d⁵s², every method, with MP2 and CCSD(T), was also run under about 15 eV from the free atoms' Hartree–Fock orbitals, with Tc in that state and any spins opposed, and gives its lowest result. The turning point of a head-on collision with that energy in the centre-of-mass frame, by interpolating each method's energies. MP2 and CCSD(T) freeze the inner shells of heavy pairs. Hartree–Fock has no correlation, so it's also tallied apart. Pairs of noble gases missed our check against 26 curves of 14 pairs, which were fitted to the scattering of fast beams between 1954 and 1974, and mostly come from one review (Leonas, Sov. Phys. Usp. 15, 266 (1973)). At the middles of those curves, from 0.4 to 78 eV, r²SCAN's closest approach is off by a mean 5.4% (the mark was 5%, the signed mean is +3.7% and the worst 13%), CCSD(T)'s by 5.4% and the ZBL formula's by 9.7%. In its changes between pairs, of a mean 0.61 Å, r²SCAN is off by 21% (the mark was a third), with the right sign in 219 of the 222 over 0.1 Å. Other pairs are unchecked."}], "members": [{"member": "H", "r²SCAN": 0.545, "LDA": 0.544, "PBE0": 0.545, "ωB97M-V": 0.545, "Hartree–Fock": 0.548, "MP2": 0.544, "CCSD(T)": 0.544}, {"member": "He", "r²SCAN": 0.663, "LDA": 0.66, "PBE0": 0.663, "ωB97M-V": 0.663, "Hartree–Fock": 0.667, "MP2": 0.661, "CCSD(T)": 0.662}, {"member": "Li", "r²SCAN": 0.738, "LDA": 0.733, "PBE0": 0.738, "ωB97M-V": 0.738, "Hartree–Fock": 0.745, "MP2": 0.736, "CCSD(T)": 0.738}, {"member": "Be", "r²SCAN": 0.788, "LDA": 0.782, "PBE0": 0.788, "ωB97M-V": 0.789, "Hartree–Fock": 0.796, "MP2": 0.787, "CCSD(T)": 0.789}, {"member": "B", "r²SCAN": 0.818, "LDA": 0.812, "PBE0": 0.818, "ωB97M-V": 0.819, "Hartree–Fock": 0.825, "MP2": 0.818, "CCSD(T)": 0.82}, {"member": "C", "r²SCAN": 0.835, "LDA": 0.83, "PBE0": 0.835, "ωB97M-V": 0.836, "Hartree–Fock": 0.842, "MP2": 0.834, "CCSD(T)": 0.836}, {"member": "N", "r²SCAN": 0.847, "LDA": 0.843, "PBE0": 0.847, "ωB97M-V": 0.848, "Hartree–Fock": 0.854, "MP2": 0.846, "CCSD(T)": 0.848}, {"member": "O", "r²SCAN": 0.863, "LDA": 0.858, "PBE0": 0.863, "ωB97M-V": 0.864, "Hartree–Fock": 0.869, "MP2": 0.861, "CCSD(T)": 0.863}, {"member": "F", "r²SCAN": 0.897, "LDA": 0.891, "PBE0": 0.897, "ωB97M-V": 0.897, "Hartree–Fock": 0.902, "MP2": 0.895, "CCSD(T)": 0.896}, {"member": "Ne", "r²SCAN": 0.954, "LDA": 0.948, "PBE0": 0.954, "ωB97M-V": 0.955, "Hartree–Fock": 0.961, "MP2": 0.953, "CCSD(T)": 0.955}, {"member": "Na", "r²SCAN": 0.993, "LDA": 0.986, "PBE0": 0.993, "ωB97M-V": 0.994, "Hartree–Fock": 1.001, "MP2": 0.997, "CCSD(T)": 0.998}, {"member": "Mg", "r²SCAN": 1.014, "LDA": 1.008, "PBE0": 1.015, "ωB97M-V": 1.016, "Hartree–Fock": 1.025, "MP2": 1.018, "CCSD(T)": 1.019}, {"member": "Al", "r²SCAN": 1.023, "LDA": 1.016, "PBE0": 1.023, "ωB97M-V": 1.024, "Hartree–Fock": 1.033, "MP2": 1.026, "CCSD(T)": 1.027}, {"member": "Si", "r²SCAN": 1.029, "LDA": 1.023, "PBE0": 1.03, "ωB97M-V": 1.031, "Hartree–Fock": 1.041, "MP2": 1.03, "CCSD(T)": 1.032}, {"member": "P", "r²SCAN": 1.037, "LDA": 1.031, "PBE0": 1.038, "ωB97M-V": 1.038, "Hartree–Fock": 1.049, "MP2": 1.037, "CCSD(T)": 1.04}, {"member": "S", "r²SCAN": 1.044, "LDA": 1.037, "PBE0": 1.045, "ωB97M-V": 1.046, "Hartree–Fock": 1.055, "MP2": 1.042, "CCSD(T)": 1.046}, {"member": "Cl", "r²SCAN": 1.055, "LDA": 1.048, "PBE0": 1.055, "ωB97M-V": 1.057, "Hartree–Fock": 1.066, "MP2": 1.052, "CCSD(T)": 1.056}, {"member": "Ar", "r²SCAN": 1.073, "LDA": 1.066, "PBE0": 1.074, "ωB97M-V": 1.076, "Hartree–Fock": 1.086, "MP2": 1.071, "CCSD(T)": 1.075}, {"member": "K", "r²SCAN": 1.073, "LDA": 1.066, "PBE0": 1.074, "ωB97M-V": 1.076, "Hartree–Fock": 1.09, "MP2": 1.07, "CCSD(T)": 1.076}, {"member": "Ca", "r²SCAN": 1.062, "LDA": 1.055, "PBE0": 1.063, "ωB97M-V": 1.066, "Hartree–Fock": 1.08, "MP2": 1.064, "CCSD(T)": 1.069}, {"member": "Sc", "r²SCAN": 1.05, "LDA": 1.043, "PBE0": 1.051, "ωB97M-V": 1.053, "Hartree–Fock": 1.065, "MP2": 1.046, "CCSD(T)": 1.052}, {"member": "Ti", "r²SCAN": 1.043, "LDA": 1.036, "PBE0": 1.043, "ωB97M-V": 1.045, "Hartree–Fock": 1.057, "MP2": 1.037, "CCSD(T)": 1.044}, {"member": "V", "r²SCAN": 1.042, "LDA": 1.035, "PBE0": 1.042, "ωB97M-V": 1.043, "Hartree–Fock": 1.056, "MP2": 1.035, "CCSD(T)": 1.042}, {"member": "Cr", "r²SCAN": 1.047, "LDA": 1.04, "PBE0": 1.048, "ωB97M-V": 1.048, "Hartree–Fock": 1.061, "MP2": 1.039, "CCSD(T)": 1.047}, {"member": "Mn", "r²SCAN": 1.05, "LDA": 1.043, "PBE0": 1.051, "ωB97M-V": 1.053, "Hartree–Fock": 1.067, "MP2": 1.052, "CCSD(T)": 1.056}, {"member": "Fe", "r²SCAN": 1.051, "LDA": 1.045, "PBE0": 1.052, "ωB97M-V": 1.054, "Hartree–Fock": 1.067, "MP2": 1.053, "CCSD(T)": 1.057}, {"member": "Co", "r²SCAN": 1.056, "LDA": 1.05, "PBE0": 1.057, "ωB97M-V": 1.059, "Hartree–Fock": 1.07, "MP2": 1.057, "CCSD(T)": 1.06}, {"member": "Ni", "r²SCAN": 1.065, "LDA": 1.06, "PBE0": 1.066, "ωB97M-V": 1.068, "Hartree–Fock": 1.077, "MP2": 1.067, "CCSD(T)": 1.069}, {"member": "Cu", "r²SCAN": 1.084, "LDA": 1.079, "PBE0": 1.085, "ωB97M-V": 1.086, "Hartree–Fock": 1.092, "MP2": 1.086, "CCSD(T)": 1.087}, {"member": "Zn", "r²SCAN": 1.104, "LDA": 1.099, "PBE0": 1.105, "ωB97M-V": 1.107, "Hartree–Fock": 1.115, "MP2": 1.106, "CCSD(T)": 1.108}, {"member": "Ga", "r²SCAN": 1.116, "LDA": 1.11, "PBE0": 1.117, "ωB97M-V": 1.118, "Hartree–Fock": 1.127, "MP2": 1.118, "CCSD(T)": 1.12}, {"member": "Ge", "r²SCAN": 1.126, "LDA": 1.119, "PBE0": 1.127, "ωB97M-V": 1.128, "Hartree–Fock": 1.139, "MP2": 1.123, "CCSD(T)": 1.127}, {"member": "As", "r²SCAN": 1.139, "LDA": 1.131, "PBE0": 1.139, "ωB97M-V": 1.141, "Hartree–Fock": 1.152, "MP2": 1.141, "CCSD(T)": 1.143}, {"member": "Se", "r²SCAN": 1.148, "LDA": 1.141, "PBE0": 1.149, "ωB97M-V": 1.15, "Hartree–Fock": 1.161, "MP2": 1.149, "CCSD(T)": 1.152}, {"member": "Br", "r²SCAN": 1.161, "LDA": 1.154, "PBE0": 1.162, "ωB97M-V": 1.164, "Hartree–Fock": 1.174, "MP2": 1.162, "CCSD(T)": 1.165}, {"member": "Kr", "r²SCAN": 1.18, "LDA": 1.173, "PBE0": 1.18, "ωB97M-V": 1.182, "Hartree–Fock": 1.192, "MP2": 1.18, "CCSD(T)": 1.183}, {"member": "Rb", "r²SCAN": 1.18, "LDA": 1.173, "PBE0": 1.18, "ωB97M-V": 1.182, "Hartree–Fock": 1.194, "MP2": 1.18, "CCSD(T)": 1.183}, {"member": "Sr", "r²SCAN": 1.17, "LDA": 1.164, "PBE0": 1.17, "ωB97M-V": 1.173, "Hartree–Fock": 1.184, "MP2": 1.167, "CCSD(T)": 1.172}, {"member": "Y", "r²SCAN": 1.16, "LDA": 1.154, "PBE0": 1.16, "ωB97M-V": 1.162, "Hartree–Fock": 1.171, "MP2": 1.16, "CCSD(T)": 1.163}, {"member": "Zr", "r²SCAN": 1.153, "LDA": 1.146, "PBE0": 1.153, "ωB97M-V": 1.154, "Hartree–Fock": 1.164, "MP2": 1.151, "CCSD(T)": 1.155}, {"member": "Nb", "r²SCAN": 1.153, "LDA": 1.146, "PBE0": 1.152, "ωB97M-V": 1.153, "Hartree–Fock": 1.163, "MP2": 1.147, "CCSD(T)": 1.152}, {"member": "Mo", "r²SCAN": 1.158, "LDA": 1.151, "PBE0": 1.157, "ωB97M-V": 1.158, "Hartree–Fock": 1.169, "MP2": 1.152, "CCSD(T)": 1.158}, {"member": "Tc", "r²SCAN": 1.159, "LDA": 1.152, "PBE0": 1.158, "ωB97M-V": 1.16, "Hartree–Fock": 1.17}, {"member": "Ru", "r²SCAN": 1.163, "LDA": 1.156, "PBE0": 1.162, "ωB97M-V": 1.163, "Hartree–Fock": 1.172, "MP2": 1.164, "CCSD(T)": 1.166}, {"member": "Rh", "r²SCAN": 1.169, "LDA": 1.162, "PBE0": 1.169, "ωB97M-V": 1.17, "Hartree–Fock": 1.178, "MP2": 1.169, "CCSD(T)": 1.171}, {"member": "Pd", "r²SCAN": 1.183, "LDA": 1.178, "PBE0": 1.183, "ωB97M-V": 1.185, "Hartree–Fock": 1.19, "MP2": 1.185, "CCSD(T)": 1.186}, {"member": "Ag", "r²SCAN": 1.206, "LDA": 1.199, "PBE0": 1.206, "ωB97M-V": 1.207, "Hartree–Fock": 1.215, "MP2": 1.208, "CCSD(T)": 1.21}, {"member": "Cd", "r²SCAN": 1.23, "LDA": 1.223, "PBE0": 1.23, "ωB97M-V": 1.232, "Hartree–Fock": 1.241, "MP2": 1.232, "CCSD(T)": 1.235}, {"member": "In", "r²SCAN": 1.239, "LDA": 1.231, "PBE0": 1.239, "ωB97M-V": 1.241, "Hartree–Fock": 1.252, "MP2": 1.242, "CCSD(T)": 1.243}, {"member": "Sn", "r²SCAN": 1.245, "LDA": 1.236, "PBE0": 1.245, "ωB97M-V": 1.247, "Hartree–Fock": 1.261, "MP2": 1.246, "CCSD(T)": 1.249}, {"member": "Sb", "r²SCAN": 1.255, "LDA": 1.246, "PBE0": 1.255, "ωB97M-V": 1.257, "Hartree–Fock": 1.271, "MP2": 1.252, "CCSD(T)": 1.257}, {"member": "Te", "r²SCAN": 1.261, "LDA": 1.253, "PBE0": 1.262, "ωB97M-V": 1.264, "Hartree–Fock": 1.277, "MP2": 1.258, "CCSD(T)": 1.263}, {"member": "I", "r²SCAN": 1.269, "LDA": 1.261, "PBE0": 1.27, "ωB97M-V": 1.272, "Hartree–Fock": 1.284, "MP2": 1.273, "CCSD(T)": 1.276}, {"member": "Xe", "r²SCAN": 1.28, "LDA": 1.272, "PBE0": 1.28, "ωB97M-V": 1.283, "Hartree–Fock": 1.296, "MP2": 1.283, "CCSD(T)": 1.286}, {"member": "Cs", "r²SCAN": 1.27, "LDA": 1.262, "PBE0": 1.27, "ωB97M-V": 1.272, "Hartree–Fock": 1.288, "MP2": 1.273, "CCSD(T)": 1.276}, {"member": "Ba", "r²SCAN": 1.249, "LDA": 1.242, "PBE0": 1.251, "ωB97M-V": 1.253, "Hartree–Fock": 1.269, "MP2": 1.253, "CCSD(T)": 1.257}, {"member": "La", "r²SCAN": 1.229, "LDA": 1.221, "PBE0": 1.23, "ωB97M-V": 1.232, "Hartree–Fock": 1.249, "MP2": 1.23, "CCSD(T)": 1.236}, {"member": "Lu", "r²SCAN": 1.182, "LDA": 1.177, "PBE0": 1.184, "ωB97M-V": 1.186, "Hartree–Fock": 1.194, "MP2": 1.18, "CCSD(T)": 1.186}, {"member": "Hf", "r²SCAN": 1.184, "LDA": 1.178, "PBE0": 1.185, "ωB97M-V": 1.186, "Hartree–Fock": 1.194}, {"member": "Ta", "r²SCAN": 1.187, "LDA": 1.181, "PBE0": 1.188, "ωB97M-V": 1.189, "Hartree–Fock": 1.197}, {"member": "W", "r²SCAN": 1.195, "LDA": 1.188, "PBE0": 1.195, "ωB97M-V": 1.195, "Hartree–Fock": 1.206}, {"member": "Re", "r²SCAN": 1.202, "LDA": 1.196, "PBE0": 1.203, "ωB97M-V": 1.205, "Hartree–Fock": 1.214, "MP2": 1.204, "CCSD(T)": 1.207}, {"member": "Os", "r²SCAN": 1.207, "LDA": 1.201, "PBE0": 1.207, "ωB97M-V": 1.209, "Hartree–Fock": 1.217, "MP2": 1.208, "CCSD(T)": 1.211}, {"member": "Ir", "r²SCAN": 1.216, "LDA": 1.209, "PBE0": 1.215, "ωB97M-V": 1.217, "Hartree–Fock": 1.225, "MP2": 1.216, "CCSD(T)": 1.218}, {"member": "Pt", "r²SCAN": 1.227, "LDA": 1.221, "PBE0": 1.228, "ωB97M-V": 1.229, "Hartree–Fock": 1.236, "MP2": 1.228, "CCSD(T)": 1.23}, {"member": "Au", "r²SCAN": 1.249, "LDA": 1.243, "PBE0": 1.249, "ωB97M-V": 1.251, "Hartree–Fock": 1.258, "MP2": 1.251, "CCSD(T)": 1.253}, {"member": "Hg", "r²SCAN": 1.275, "LDA": 1.268, "PBE0": 1.275, "ωB97M-V": 1.276, "Hartree–Fock": 1.286, "MP2": 1.277, "CCSD(T)": 1.279}, {"member": "Tl", "r²SCAN": 1.288, "LDA": 1.28, "PBE0": 1.288, "ωB97M-V": 1.289, "Hartree–Fock": 1.301, "MP2": 1.29, "CCSD(T)": 1.292}, {"member": "Pb", "r²SCAN": 1.295, "LDA": 1.286, "PBE0": 1.295, "ωB97M-V": 1.297, "Hartree–Fock": 1.311, "MP2": 1.296, "CCSD(T)": 1.299}, {"member": "Bi", "r²SCAN": 1.307, "LDA": 1.297, "PBE0": 1.306, "ωB97M-V": 1.308, "Hartree–Fock": 1.323, "MP2": 1.308, "CCSD(T)": 1.311}], "agreement": {"margin": 0.005, "all methods but Hartree–Fock": {"on_each_member's_sign": {"agree": 70, "disagree": 0}, "on_each_pair's_order": {"agree": 2333, "disagree": 0, "too_close_to_tell": 82}}, "all methods": {"on_each_member's_sign": {"agree": 70, "disagree": 0}, "on_each_pair's_order": {"agree": 2325, "disagree": 0, "too_close_to_tell": 90}}, "LDA against r²SCAN": {"on_each_member's_sign": {"agree": 70, "disagree": 0}, "on_each_pair's_order": {"agree": 2349, "disagree": 0, "too_close_to_tell": 66}, "mean_difference": -0.00657, "mean_absolute_difference_as_percent_of_the_mean_size": 0.6, "mean_absolute_difference_in_changes_between_members_as_percent_of_their_mean_size": 0.8}, "PBE0 against r²SCAN": {"on_each_member's_sign": {"agree": 70, "disagree": 0}, "on_each_pair's_order": {"agree": 2350, "disagree": 0, "too_close_to_tell": 65}, "mean_difference": 0.000343, "mean_absolute_difference_as_percent_of_the_mean_size": 0.0, "mean_absolute_difference_in_changes_between_members_as_percent_of_their_mean_size": 0.4}, "ωB97M-V against r²SCAN": {"on_each_member's_sign": {"agree": 70, "disagree": 0}, "on_each_pair's_order": {"agree": 2352, "disagree": 0, "too_close_to_tell": 63}, "mean_difference": 0.0018, "mean_absolute_difference_as_percent_of_the_mean_size": 0.2, "mean_absolute_difference_in_changes_between_members_as_percent_of_their_mean_size": 0.7}, "MP2 against r²SCAN": {"on_each_member's_sign": {"agree": 66, "disagree": 0}, "on_each_pair's_order": {"agree": 2076, "disagree": 0, "too_close_to_tell": 69}, "mean_difference": -0.000106, "mean_absolute_difference_as_percent_of_the_mean_size": 0.2, "mean_absolute_difference_in_changes_between_members_as_percent_of_their_mean_size": 1.8}, "CCSD(T) against r²SCAN": {"on_each_member's_sign": {"agree": 66, "disagree": 0}, "on_each_pair's_order": {"agree": 2088, "disagree": 0, "too_close_to_tell": 57}, "mean_difference": 0.003, "mean_absolute_difference_as_percent_of_the_mean_size": 0.3, "mean_absolute_difference_in_changes_between_members_as_percent_of_their_mean_size": 1.4}, "Hartree–Fock against r²SCAN": {"on_each_member's_sign": {"agree": 70, "disagree": 0}, "on_each_pair's_order": {"agree": 2343, "disagree": 0, "too_close_to_tell": 72}, "mean_difference": 0.0117, "mean_absolute_difference_as_percent_of_the_mean_size": 1.1, "mean_absolute_difference_in_changes_between_members_as_percent_of_their_mean_size": 2.5}}}, {"quantity": "the closest approach at 100 eV less the ZBL formula's, in % of that", "methods_and_checks": [{"for": ["H", "He", "Li", "Be", "B", "C", "N", "O", "F", "Ne", "Na", "Mg", "Al", "Si", "P", "S", "Cl", "Ar", "K", "Ca", "Sc", "Ti", "V", "Cr", "Mn", "Fe", "Co", "Ni", "Cu", "Zn", "Ga", "Ge", "As", "Se", "Br", "Kr", "Rb", "Sr", "Y", "Zr", "Nb", "Mo", "Ru", "Rh", "Pd", "Ag", "Cd", "In", "Sn", "Sb", "Te", "I", "Xe", "Cs", "Ba", "La", "Lu", "Hf", "Ta", "W", "Re", "Os", "Ir", "Pt", "Au", "Hg", "Tl", "Pb", "Bi"], "about": "All-electron calculations in PySCF, spin-unrestricted, with scalar relativity (spin-free X2C), Gaussian nuclei, density fitting and no spin–orbit coupling. The basis is Dyall's uncontracted all-electron triple-zeta one, to which we added even-tempered diffuse functions, and d and f functions in its gaps. It has no counterpoise correction. Of the functionals, r²SCAN is the main one, and only ωB97M-V has a term for dispersion. At each distance r²SCAN searched the spins and the numbers of filled σ, π, δ and φ orbitals, in the like double-zeta basis, with real orbitals and the symmetry C2v. It moved one electron at a time, tried the neighbouring distances' configurations and orbitals, and tried opposite spins on the two atoms. The other methods ranked up to twelve of its configurations within 2 eV of its lowest, in that basis. Its own lowest few and each of theirs were then run in the triple-zeta basis, where each method gives its lowest. They all start from r²SCAN's orbitals, so they can miss a state that it puts higher or lacks, as where Hartree–Fock would part the two spins further, or slide into another of the same symmetry. No solution's stability was tested, so one may be a saddle point, and too high. For each free atom, up to eight within 2 eV were run in every method. A d-block atom was also run from every high-spin filling of its s and d orbitals, and of their hybrids. Under about 100 eV, Hartree–Fock then made a like search of its own for the pair, and gives the lower of its two results. MP2 and CCSD(T) weren't run on that search's states. The turning point of a head-on collision with that energy in the centre-of-mass frame, by interpolating each method's energies. MP2 and CCSD(T) freeze the inner shells of heavy pairs. Hartree–Fock has no correlation, so it's also tallied apart. Pairs of noble gases missed our check against 26 curves of 14 pairs, which were fitted to the scattering of fast beams between 1954 and 1974, and mostly come from one review (Leonas, Sov. Phys. Usp. 15, 266 (1973)). At the middles of those curves, from 0.4 to 78 eV, r²SCAN's closest approach is off by a mean 5.4% (the mark was 5%, the signed mean is +3.7% and the worst 13%), CCSD(T)'s by 5.4% and the ZBL formula's by 9.7%. In its changes between pairs, of a mean 0.61 Å, r²SCAN is off by 21% (the mark was a third), with the right sign in 219 of the 222 over 0.1 Å. Other pairs are unchecked."}, {"for": ["Tc"], "about": "All-electron calculations in PySCF, spin-unrestricted, with scalar relativity (spin-free X2C), Gaussian nuclei, density fitting and no spin–orbit coupling. The basis is Dyall's uncontracted all-electron triple-zeta one, to which we added even-tempered diffuse functions, and d and f functions in its gaps. It has no counterpoise correction. Of the functionals, r²SCAN is the main one, and only ωB97M-V has a term for dispersion. At each distance r²SCAN searched the spins and the numbers of filled σ, π, δ and φ orbitals, in the like double-zeta basis, with real orbitals and the symmetry C2v. It moved one electron at a time, tried the neighbouring distances' configurations and orbitals, and tried opposite spins on the two atoms. The other methods ranked up to twelve of its configurations within 2 eV of its lowest, in that basis. Its own lowest few and each of theirs were then run in the triple-zeta basis, where each method gives its lowest. They all start from r²SCAN's orbitals, so they can miss a state that it puts higher or lacks, as where Hartree–Fock would part the two spins further, or slide into another of the same symmetry. No solution's stability was tested, so one may be a saddle point, and too high. For each free atom, up to eight within 2 eV were run in every method. A d-block atom was also run from every high-spin filling of its s and d orbitals, and of their hybrids. Under about 100 eV, Hartree–Fock then made a like search of its own for the pair, and gives the lower of its two results. MP2 and CCSD(T) weren't run on that search's states. Since r²SCAN doesn't keep Tc's d⁵s², every method, with MP2 and CCSD(T), was also run under about 15 eV from the free atoms' Hartree–Fock orbitals, with Tc in that state and any spins opposed, and gives its lowest result. The turning point of a head-on collision with that energy in the centre-of-mass frame, by interpolating each method's energies. MP2 and CCSD(T) freeze the inner shells of heavy pairs. Hartree–Fock has no correlation, so it's also tallied apart. Pairs of noble gases missed our check against 26 curves of 14 pairs, which were fitted to the scattering of fast beams between 1954 and 1974, and mostly come from one review (Leonas, Sov. Phys. Usp. 15, 266 (1973)). At the middles of those curves, from 0.4 to 78 eV, r²SCAN's closest approach is off by a mean 5.4% (the mark was 5%, the signed mean is +3.7% and the worst 13%), CCSD(T)'s by 5.4% and the ZBL formula's by 9.7%. In its changes between pairs, of a mean 0.61 Å, r²SCAN is off by 21% (the mark was a third), with the right sign in 219 of the 222 over 0.1 Å. Other pairs are unchecked."}], "members": [{"member": "H", "r²SCAN": -10.8, "LDA": -11.1, "PBE0": -10.9, "ωB97M-V": -10.8, "Hartree–Fock": -10.4, "MP2": -11.0, "CCSD(T)": -10.9}, {"member": "He", "r²SCAN": -10.2, "LDA": -10.6, "PBE0": -10.2, "ωB97M-V": -10.1, "Hartree–Fock": -9.6, "MP2": -10.4, "CCSD(T)": -10.3}, {"member": "Li", "r²SCAN": -9.4, "LDA": -9.9, "PBE0": -9.3, "ωB97M-V": -9.3, "Hartree–Fock": -8.5, "MP2": -9.5, "CCSD(T)": -9.4}, {"member": "Be", "r²SCAN": -9.2, "LDA": -9.9, "PBE0": -9.2, "ωB97M-V": -9.1, "Hartree–Fock": -8.3, "MP2": -9.4, "CCSD(T)": -9.1}, {"member": "B", "r²SCAN": -10.1, "LDA": -10.7, "PBE0": -10.1, "ωB97M-V": -10.0, "Hartree–Fock": -9.3, "MP2": -10.1, "CCSD(T)": -9.9}, {"member": "C", "r²SCAN": -11.5, "LDA": -12.1, "PBE0": -11.5, "ωB97M-V": -11.5, "Hartree–Fock": -10.8, "MP2": -11.7, "CCSD(T)": -11.4}, {"member": "N", "r²SCAN": -12.9, "LDA": -13.4, "PBE0": -12.9, "ωB97M-V": -12.8, "Hartree–Fock": -12.2, "MP2": -13.0, "CCSD(T)": -12.8}, {"member": "O", "r²SCAN": -13.4, "LDA": -14.0, "PBE0": -13.5, "ωB97M-V": -13.4, "Hartree–Fock": -12.8, "MP2": -13.7, "CCSD(T)": -13.5}, {"member": "F", "r²SCAN": -11.9, "LDA": -12.5, "PBE0": -12.0, "ωB97M-V": -11.9, "Hartree–Fock": -11.4, "MP2": -12.1, "CCSD(T)": -12.0}, {"member": "Ne", "r²SCAN": -8.0, "LDA": -8.6, "PBE0": -8.1, "ωB97M-V": -8.0, "Hartree–Fock": -7.4, "MP2": -8.1, "CCSD(T)": -8.0}, {"member": "Na", "r²SCAN": -5.9, "LDA": -6.6, "PBE0": -5.9, "ωB97M-V": -5.8, "Hartree–Fock": -5.1, "MP2": -5.5, "CCSD(T)": -5.4}, {"member": "Mg", "r²SCAN": -5.2, "LDA": -5.9, "PBE0": -5.2, "ωB97M-V": -5.1, "Hartree–Fock": -4.2, "MP2": -4.9, "CCSD(T)": -4.8}, {"member": "Al", "r²SCAN": -5.7, "LDA": -6.3, "PBE0": -5.7, "ωB97M-V": -5.5, "Hartree–Fock": -4.8, "MP2": -5.4, "CCSD(T)": -5.3}, {"member": "Si", "r²SCAN": -6.2, "LDA": -6.8, "PBE0": -6.2, "ωB97M-V": -6.1, "Hartree–Fock": -5.2, "MP2": -6.2, "CCSD(T)": -6.0}, {"member": "P", "r²SCAN": -6.5, "LDA": -7.1, "PBE0": -6.5, "ωB97M-V": -6.4, "Hartree–Fock": -5.5, "MP2": -6.6, "CCSD(T)": -6.3}, {"member": "S", "r²SCAN": -6.9, "LDA": -7.5, "PBE0": -6.8, "ωB97M-V": -6.7, "Hartree–Fock": -5.9, "MP2": -7.0, "CCSD(T)": -6.7}, {"member": "Cl", "r²SCAN": -6.8, "LDA": -7.4, "PBE0": -6.8, "ωB97M-V": -6.6, "Hartree–Fock": -5.8, "MP2": -7.0, "CCSD(T)": -6.7}, {"member": "Ar", "r²SCAN": -6.0, "LDA": -6.6, "PBE0": -5.9, "ωB97M-V": -5.7, "Hartree–Fock": -4.8, "MP2": -6.2, "CCSD(T)": -5.8}, {"member": "K", "r²SCAN": -6.7, "LDA": -7.4, "PBE0": -6.6, "ωB97M-V": -6.5, "Hartree–Fock": -5.3, "MP2": -7.0, "CCSD(T)": -6.5}, {"member": "Ca", "r²SCAN": -8.4, "LDA": -9.0, "PBE0": -8.3, "ωB97M-V": -8.1, "Hartree–Fock": -6.9, "MP2": -8.2, "CCSD(T)": -7.8}, {"member": "Sc", "r²SCAN": -10.1, "LDA": -10.6, "PBE0": -10.0, "ωB97M-V": -9.8, "Hartree–Fock": -8.8, "MP2": -10.4, "CCSD(T)": -9.9}, {"member": "Ti", "r²SCAN": -11.3, "LDA": -11.9, "PBE0": -11.3, "ωB97M-V": -11.1, "Hartree–Fock": -10.0, "MP2": -11.7, "CCSD(T)": -11.2}, {"member": "V", "r²SCAN": -11.9, "LDA": -12.5, "PBE0": -11.9, "ωB97M-V": -11.8, "Hartree–Fock": -10.7, "MP2": -12.5, "CCSD(T)": -11.9}, {"member": "Cr", "r²SCAN": -12.0, "LDA": -12.6, "PBE0": -12.0, "ωB97M-V": -11.9, "Hartree–Fock": -10.8, "MP2": -12.7, "CCSD(T)": -12.0}, {"member": "Mn", "r²SCAN": -12.3, "LDA": -12.9, "PBE0": -12.2, "ωB97M-V": -12.0, "Hartree–Fock": -10.8, "MP2": -12.1, "CCSD(T)": -11.7}, {"member": "Fe", "r²SCAN": -12.6, "LDA": -13.2, "PBE0": -12.5, "ωB97M-V": -12.4, "Hartree–Fock": -11.3, "MP2": -12.5, "CCSD(T)": -12.2}, {"member": "Co", "r²SCAN": -12.6, "LDA": -13.2, "PBE0": -12.6, "ωB97M-V": -12.4, "Hartree–Fock": -11.5, "MP2": -12.6, "CCSD(T)": -12.3}, {"member": "Ni", "r²SCAN": -12.3, "LDA": -12.8, "PBE0": -12.3, "ωB97M-V": -12.2, "Hartree–Fock": -11.4, "MP2": -12.2, "CCSD(T)": -12.1}, {"member": "Cu", "r²SCAN": -11.3, "LDA": -11.7, "PBE0": -11.2, "ωB97M-V": -11.1, "Hartree–Fock": -10.6, "MP2": -11.1, "CCSD(T)": -11.0}, {"member": "Zn", "r²SCAN": -10.0, "LDA": -10.4, "PBE0": -9.9, "ωB97M-V": -9.8, "Hartree–Fock": -9.1, "MP2": -9.9, "CCSD(T)": -9.7}, {"member": "Ga", "r²SCAN": -9.4, "LDA": -9.9, "PBE0": -9.3, "ωB97M-V": -9.2, "Hartree–Fock": -8.5, "MP2": -9.2, "CCSD(T)": -9.1}, {"member": "Ge", "r²SCAN": -9.0, "LDA": -9.5, "PBE0": -8.9, "ωB97M-V": -8.8, "Hartree–Fock": -7.9, "MP2": -9.2, "CCSD(T)": -8.9}, {"member": "As", "r²SCAN": -8.3, "LDA": -8.9, "PBE0": -8.2, "ωB97M-V": -8.1, "Hartree–Fock": -7.2, "MP2": -8.1, "CCSD(T)": -7.9}, {"member": "Se", "r²SCAN": -7.9, "LDA": -8.5, "PBE0": -7.8, "ωB97M-V": -7.7, "Hartree–Fock": -6.8, "MP2": -7.8, "CCSD(T)": -7.6}, {"member": "Br", "r²SCAN": -7.2, "LDA": -7.8, "PBE0": -7.2, "ωB97M-V": -7.0, "Hartree–Fock": -6.2, "MP2": -7.1, "CCSD(T)": -6.9}, {"member": "Kr", "r²SCAN": -6.0, "LDA": -6.6, "PBE0": -6.0, "ωB97M-V": -5.9, "Hartree–Fock": -5.1, "MP2": -6.0, "CCSD(T)": -5.8}, {"member": "Rb", "r²SCAN": -6.4, "LDA": -6.9, "PBE0": -6.4, "ωB97M-V": -6.2, "Hartree–Fock": -5.2, "MP2": -6.4, "CCSD(T)": -6.1}, {"member": "Sr", "r²SCAN": -7.5, "LDA": -8.0, "PBE0": -7.4, "ωB97M-V": -7.2, "Hartree–Fock": -6.3, "MP2": -7.7, "CCSD(T)": -7.3}, {"member": "Y", "r²SCAN": -8.6, "LDA": -9.0, "PBE0": -8.6, "ωB97M-V": -8.4, "Hartree–Fock": -7.7, "MP2": -8.6, "CCSD(T)": -8.3}, {"member": "Zr", "r²SCAN": -9.3, "LDA": -9.9, "PBE0": -9.4, "ωB97M-V": -9.3, "Hartree–Fock": -8.5, "MP2": -9.5, "CCSD(T)": -9.2}, {"member": "Nb", "r²SCAN": -9.7, "LDA": -10.2, "PBE0": -9.7, "ωB97M-V": -9.6, "Hartree–Fock": -8.9, "MP2": -10.1, "CCSD(T)": -9.7}, {"member": "Mo", "r²SCAN": -9.5, "LDA": -10.1, "PBE0": -9.6, "ωB97M-V": -9.5, "Hartree–Fock": -8.7, "MP2": -10.0, "CCSD(T)": -9.6}, {"member": "Tc", "r²SCAN": -9.7, "LDA": -10.2, "PBE0": -9.7, "ωB97M-V": -9.6, "Hartree–Fock": -8.8}, {"member": "Ru", "r²SCAN": -9.7, "LDA": -10.2, "PBE0": -9.7, "ωB97M-V": -9.6, "Hartree–Fock": -8.9, "MP2": -9.6, "CCSD(T)": -9.4}, {"member": "Rh", "r²SCAN": -9.4, "LDA": -9.9, "PBE0": -9.4, "ωB97M-V": -9.3, "Hartree–Fock": -8.7, "MP2": -9.4, "CCSD(T)": -9.2}, {"member": "Pd", "r²SCAN": -8.6, "LDA": -9.0, "PBE0": -8.5, "ωB97M-V": -8.4, "Hartree–Fock": -8.0, "MP2": -8.4, "CCSD(T)": -8.3}, {"member": "Ag", "r²SCAN": -7.0, "LDA": -7.5, "PBE0": -7.0, "ωB97M-V": -6.9, "Hartree–Fock": -6.3, "MP2": -6.9, "CCSD(T)": -6.7}, {"member": "Cd", "r²SCAN": -5.4, "LDA": -6.0, "PBE0": -5.4, "ωB97M-V": -5.3, "Hartree–Fock": -4.5, "MP2": -5.2, "CCSD(T)": -5.0}, {"member": "In", "r²SCAN": -5.0, "LDA": -5.6, "PBE0": -4.9, "ωB97M-V": -4.8, "Hartree–Fock": -3.9, "MP2": -4.7, "CCSD(T)": -4.6}, {"member": "Sn", "r²SCAN": -4.7, "LDA": -5.4, "PBE0": -4.7, "ωB97M-V": -4.6, "Hartree–Fock": -3.5, "MP2": -4.6, "CCSD(T)": -4.4}, {"member": "Sb", "r²SCAN": -4.1, "LDA": -4.8, "PBE0": -4.1, "ωB97M-V": -4.0, "Hartree–Fock": -2.9, "MP2": -4.4, "CCSD(T)": -4.0}, {"member": "Te", "r²SCAN": -3.9, "LDA": -4.5, "PBE0": -3.9, "ωB97M-V": -3.7, "Hartree–Fock": -2.7, "MP2": -4.1, "CCSD(T)": -3.7}, {"member": "I", "r²SCAN": -3.5, "LDA": -4.1, "PBE0": -3.5, "ωB97M-V": -3.3, "Hartree–Fock": -2.3, "MP2": -3.2, "CCSD(T)": -3.0}, {"member": "Xe", "r²SCAN": -2.9, "LDA": -3.5, "PBE0": -2.9, "ωB97M-V": -2.7, "Hartree–Fock": -1.6, "MP2": -2.6, "CCSD(T)": -2.4}, {"member": "Cs", "r²SCAN": -3.9, "LDA": -4.5, "PBE0": -3.8, "ωB97M-V": -3.7, "Hartree–Fock": -2.5, "MP2": -3.6, "CCSD(T)": -3.4}, {"member": "Ba", "r²SCAN": -5.6, "LDA": -6.2, "PBE0": -5.5, "ωB97M-V": -5.3, "Hartree–Fock": -4.1, "MP2": -5.3, "CCSD(T)": -5.0}, {"member": "La", "r²SCAN": -7.3, "LDA": -7.9, "PBE0": -7.2, "ωB97M-V": -7.1, "Hartree–Fock": -5.8, "MP2": -7.2, "CCSD(T)": -6.8}, {"member": "Lu", "r²SCAN": -12.9, "LDA": -13.3, "PBE0": -12.8, "ωB97M-V": -12.7, "Hartree–Fock": -12.0, "MP2": -13.1, "CCSD(T)": -12.7}, {"member": "Hf", "r²SCAN": -12.9, "LDA": -13.4, "PBE0": -12.9, "ωB97M-V": -12.8, "Hartree–Fock": -12.2}, {"member": "Ta", "r²SCAN": -12.8, "LDA": -13.3, "PBE0": -12.8, "ωB97M-V": -12.7, "Hartree–Fock": -12.1}, {"member": "W", "r²SCAN": -12.4, "LDA": -12.9, "PBE0": -12.4, "ωB97M-V": -12.3, "Hartree–Fock": -11.6}, {"member": "Re", "r²SCAN": -12.0, "LDA": -12.4, "PBE0": -11.9, "ωB97M-V": -11.8, "Hartree–Fock": -11.1, "MP2": -11.8, "CCSD(T)": -11.6}, {"member": "Os", "r²SCAN": -11.7, "LDA": -12.2, "PBE0": -11.7, "ωB97M-V": -11.6, "Hartree–Fock": -11.0, "MP2": -11.7, "CCSD(T)": -11.4}, {"member": "Ir", "r²SCAN": -11.2, "LDA": -11.7, "PBE0": -11.3, "ωB97M-V": -11.2, "Hartree–Fock": -10.5, "MP2": -11.2, "CCSD(T)": -11.0}, {"member": "Pt", "r²SCAN": -10.5, "LDA": -11.0, "PBE0": -10.5, "ωB97M-V": -10.4, "Hartree–Fock": -9.9, "MP2": -10.4, "CCSD(T)": -10.3}, {"member": "Au", "r²SCAN": -9.0, "LDA": -9.5, "PBE0": -9.0, "ωB97M-V": -8.9, "Hartree–Fock": -8.4, "MP2": -8.9, "CCSD(T)": -8.8}, {"member": "Hg", "r²SCAN": -7.2, "LDA": -7.8, "PBE0": -7.2, "ωB97M-V": -7.2, "Hartree–Fock": -6.5, "MP2": -7.1, "CCSD(T)": -6.9}, {"member": "Tl", "r²SCAN": -6.4, "LDA": -7.0, "PBE0": -6.4, "ωB97M-V": -6.3, "Hartree–Fock": -5.5, "MP2": -6.3, "CCSD(T)": -6.1}, {"member": "Pb", "r²SCAN": -6.0, "LDA": -6.7, "PBE0": -6.0, "ωB97M-V": -5.9, "Hartree–Fock": -4.9, "MP2": -6.0, "CCSD(T)": -5.8}, {"member": "Bi", "r²SCAN": -5.3, "LDA": -6.0, "PBE0": -5.3, "ωB97M-V": -5.2, "Hartree–Fock": -4.1, "MP2": -5.2, "CCSD(T)": -5.0}], "agreement": {"margin": 0.5, "all methods but Hartree–Fock": {"on_each_member's_sign": {"agree": 70, "disagree": 0}, "on_each_pair's_order": {"agree": 2094, "disagree": 0, "too_close_to_tell": 321}}, "all methods": {"on_each_member's_sign": {"agree": 70, "disagree": 0}, "on_each_pair's_order": {"agree": 2055, "disagree": 2, "too_close_to_tell": 358}}, "LDA against r²SCAN": {"on_each_member's_sign": {"agree": 70, "disagree": 0}, "on_each_pair's_order": {"agree": 2136, "disagree": 0, "too_close_to_tell": 279}, "mean_difference": -0.559, "mean_absolute_difference_as_percent_of_the_mean_size": 6.4, "mean_absolute_difference_in_changes_between_members_as_percent_of_their_mean_size": 2.8}, "PBE0 against r²SCAN": {"on_each_member's_sign": {"agree": 70, "disagree": 0}, "on_each_pair's_order": {"agree": 2150, "disagree": 0, "too_close_to_tell": 265}, "mean_difference": 0.0214, "mean_absolute_difference_as_percent_of_the_mean_size": 0.5, "mean_absolute_difference_in_changes_between_members_as_percent_of_their_mean_size": 1.9}, "ωB97M-V against r²SCAN": {"on_each_member's_sign": {"agree": 70, "disagree": 0}, "on_each_pair's_order": {"agree": 2138, "disagree": 0, "too_close_to_tell": 277}, "mean_difference": 0.14, "mean_absolute_difference_as_percent_of_the_mean_size": 1.6, "mean_absolute_difference_in_changes_between_members_as_percent_of_their_mean_size": 2.7}, "MP2 against r²SCAN": {"on_each_member's_sign": {"agree": 66, "disagree": 0}, "on_each_pair's_order": {"agree": 1887, "disagree": 0, "too_close_to_tell": 258}, "mean_difference": -0.0182, "mean_absolute_difference_as_percent_of_the_mean_size": 2.2, "mean_absolute_difference_in_changes_between_members_as_percent_of_their_mean_size": 8.1}, "CCSD(T) against r²SCAN": {"on_each_member's_sign": {"agree": 66, "disagree": 0}, "on_each_pair's_order": {"agree": 1899, "disagree": 0, "too_close_to_tell": 246}, "mean_difference": 0.236, "mean_absolute_difference_as_percent_of_the_mean_size": 3.0, "mean_absolute_difference_in_changes_between_members_as_percent_of_their_mean_size": 6.2}, "Hartree–Fock against r²SCAN": {"on_each_member's_sign": {"agree": 70, "disagree": 0}, "on_each_pair's_order": {"agree": 2102, "disagree": 0, "too_close_to_tell": 313}, "mean_difference": 0.963, "mean_absolute_difference_as_percent_of_the_mean_size": 11.1, "mean_absolute_difference_in_changes_between_members_as_percent_of_their_mean_size": 9.4}}}, {"quantity": "the closest approach at 1000 eV, in Å", "methods_and_checks": [{"for": ["H", "He", "Li", "Be", "B", "C", "N", "O", "F", "Ne", "Na", "Mg", "Al", "Si", "P", "S", "Cl", "Ar", "K", "Ca", "Sc", "Ti", "V", "Cr", "Mn", "Fe", "Co", "Ni", "Cu", "Zn", "Ga", "Ge", "As", "Se", "Br", "Kr", "Rb", "Sr", "Y", "Zr", "Nb", "Mo", "Ru", "Rh", "Pd", "Ag", "Cd", "In", "Sn", "Sb", "Te", "I", "Xe", "Cs", "Ba", "La", "Lu", "Hf", "Ta", "W", "Re", "Os", "Ir", "Pt", "Au", "Hg", "Tl", "Pb", "Bi"], "about": "All-electron calculations in PySCF, spin-unrestricted, with scalar relativity (spin-free X2C), Gaussian nuclei, density fitting and no spin–orbit coupling. The basis is Dyall's uncontracted all-electron triple-zeta one, to which we added even-tempered diffuse functions, and d and f functions in its gaps. It has no counterpoise correction. Of the functionals, r²SCAN is the main one, and only ωB97M-V has a term for dispersion. At each distance r²SCAN searched the spins and the numbers of filled σ, π, δ and φ orbitals, in the like double-zeta basis, with real orbitals and the symmetry C2v. It moved one electron at a time, tried the neighbouring distances' configurations and orbitals, and tried opposite spins on the two atoms. The other methods ranked up to twelve of its configurations within 2 eV of its lowest, in that basis. Its own lowest few and each of theirs were then run in the triple-zeta basis, where each method gives its lowest. They all start from r²SCAN's orbitals, so they can miss a state that it puts higher or lacks, as where Hartree–Fock would part the two spins further, or slide into another of the same symmetry. No solution's stability was tested, so one may be a saddle point, and too high. For each free atom, up to eight within 2 eV were run in every method. A d-block atom was also run from every high-spin filling of its s and d orbitals, and of their hybrids. Under about 100 eV, Hartree–Fock then made a like search of its own for the pair, and gives the lower of its two results. MP2 and CCSD(T) weren't run on that search's states. The turning point of a head-on collision with that energy in the centre-of-mass frame, by interpolating each method's energies. MP2 and CCSD(T) freeze the inner shells of heavy pairs. Hartree–Fock has no correlation, so it's also tallied apart. Pairs of noble gases missed our check against 26 curves of 14 pairs, which were fitted to the scattering of fast beams between 1954 and 1974, and mostly come from one review (Leonas, Sov. Phys. Usp. 15, 266 (1973)). At the middles of those curves, from 0.4 to 78 eV, r²SCAN's closest approach is off by a mean 5.4% (the mark was 5%, the signed mean is +3.7% and the worst 13%), CCSD(T)'s by 5.4% and the ZBL formula's by 9.7%. In its changes between pairs, of a mean 0.61 Å, r²SCAN is off by 21% (the mark was a third), with the right sign in 219 of the 222 over 0.1 Å. Other pairs are unchecked."}, {"for": ["Tc"], "about": "All-electron calculations in PySCF, spin-unrestricted, with scalar relativity (spin-free X2C), Gaussian nuclei, density fitting and no spin–orbit coupling. The basis is Dyall's uncontracted all-electron triple-zeta one, to which we added even-tempered diffuse functions, and d and f functions in its gaps. It has no counterpoise correction. Of the functionals, r²SCAN is the main one, and only ωB97M-V has a term for dispersion. At each distance r²SCAN searched the spins and the numbers of filled σ, π, δ and φ orbitals, in the like double-zeta basis, with real orbitals and the symmetry C2v. It moved one electron at a time, tried the neighbouring distances' configurations and orbitals, and tried opposite spins on the two atoms. The other methods ranked up to twelve of its configurations within 2 eV of its lowest, in that basis. Its own lowest few and each of theirs were then run in the triple-zeta basis, where each method gives its lowest. They all start from r²SCAN's orbitals, so they can miss a state that it puts higher or lacks, as where Hartree–Fock would part the two spins further, or slide into another of the same symmetry. No solution's stability was tested, so one may be a saddle point, and too high. For each free atom, up to eight within 2 eV were run in every method. A d-block atom was also run from every high-spin filling of its s and d orbitals, and of their hybrids. Under about 100 eV, Hartree–Fock then made a like search of its own for the pair, and gives the lower of its two results. MP2 and CCSD(T) weren't run on that search's states. Since r²SCAN doesn't keep Tc's d⁵s², every method, with MP2 and CCSD(T), was also run under about 15 eV from the free atoms' Hartree–Fock orbitals, with Tc in that state and any spins opposed, and gives its lowest result. The turning point of a head-on collision with that energy in the centre-of-mass frame, by interpolating each method's energies. MP2 and CCSD(T) freeze the inner shells of heavy pairs. Hartree–Fock has no correlation, so it's also tallied apart. Pairs of noble gases missed our check against 26 curves of 14 pairs, which were fitted to the scattering of fast beams between 1954 and 1974, and mostly come from one review (Leonas, Sov. Phys. Usp. 15, 266 (1973)). At the middles of those curves, from 0.4 to 78 eV, r²SCAN's closest approach is off by a mean 5.4% (the mark was 5%, the signed mean is +3.7% and the worst 13%), CCSD(T)'s by 5.4% and the ZBL formula's by 9.7%. In its changes between pairs, of a mean 0.61 Å, r²SCAN is off by 21% (the mark was a third), with the right sign in 219 of the 222 over 0.1 Å. Other pairs are unchecked."}], "members": [{"member": "H", "r²SCAN": 0.224, "LDA": 0.224, "PBE0": 0.224, "ωB97M-V": 0.224, "Hartree–Fock": 0.224, "MP2": 0.224, "CCSD(T)": 0.224}, {"member": "He", "r²SCAN": 0.3, "LDA": 0.3, "PBE0": 0.3, "ωB97M-V": 0.3, "Hartree–Fock": 0.3, "MP2": 0.3, "CCSD(T)": 0.3}, {"member": "Li", "r²SCAN": 0.352, "LDA": 0.351, "PBE0": 0.352, "ωB97M-V": 0.352, "Hartree–Fock": 0.352, "MP2": 0.351, "CCSD(T)": 0.351}, {"member": "Be", "r²SCAN": 0.389, "LDA": 0.389, "PBE0": 0.389, "ωB97M-V": 0.389, "Hartree–Fock": 0.39, "MP2": 0.389, "CCSD(T)": 0.389}, {"member": "B", "r²SCAN": 0.418, "LDA": 0.418, "PBE0": 0.418, "ωB97M-V": 0.419, "Hartree–Fock": 0.419, "MP2": 0.418, "CCSD(T)": 0.419}, {"member": "C", "r²SCAN": 0.442, "LDA": 0.442, "PBE0": 0.442, "ωB97M-V": 0.443, "Hartree–Fock": 0.443, "MP2": 0.442, "CCSD(T)": 0.442}, {"member": "N", "r²SCAN": 0.464, "LDA": 0.463, "PBE0": 0.464, "ωB97M-V": 0.464, "Hartree–Fock": 0.464, "MP2": 0.463, "CCSD(T)": 0.464}, {"member": "O", "r²SCAN": 0.483, "LDA": 0.482, "PBE0": 0.483, "ωB97M-V": 0.483, "Hartree–Fock": 0.483, "MP2": 0.482, "CCSD(T)": 0.482}, {"member": "F", "r²SCAN": 0.5, "LDA": 0.499, "PBE0": 0.5, "ωB97M-V": 0.5, "Hartree–Fock": 0.501}, {"member": "Ne", "r²SCAN": 0.517, "LDA": 0.517, "PBE0": 0.517, "ωB97M-V": 0.518, "Hartree–Fock": 0.518}, {"member": "Na", "r²SCAN": 0.532, "LDA": 0.531, "PBE0": 0.532, "ωB97M-V": 0.532, "Hartree–Fock": 0.533, "MP2": 0.533, "CCSD(T)": 0.533}, {"member": "Mg", "r²SCAN": 0.546, "LDA": 0.545, "PBE0": 0.546, "ωB97M-V": 0.546, "Hartree–Fock": 0.546}, {"member": "Al", "r²SCAN": 0.557, "LDA": 0.556, "PBE0": 0.557, "ωB97M-V": 0.557, "Hartree–Fock": 0.558}, {"member": "Si", "r²SCAN": 0.567, "LDA": 0.566, "PBE0": 0.567, "ωB97M-V": 0.567, "Hartree–Fock": 0.568}, {"member": "P", "r²SCAN": 0.577, "LDA": 0.576, "PBE0": 0.577, "ωB97M-V": 0.577, "Hartree–Fock": 0.578}, {"member": "S", "r²SCAN": 0.586, "LDA": 0.585, "PBE0": 0.586, "ωB97M-V": 0.586, "Hartree–Fock": 0.587, "MP2": 0.586, "CCSD(T)": 0.586}, {"member": "Cl", "r²SCAN": 0.595, "LDA": 0.594, "PBE0": 0.595, "ωB97M-V": 0.596, "Hartree–Fock": 0.596}, {"member": "Ar", "r²SCAN": 0.605, "LDA": 0.603, "PBE0": 0.605, "ωB97M-V": 0.605, "Hartree–Fock": 0.606, "MP2": 0.605, "CCSD(T)": 0.605}, {"member": "K", "r²SCAN": 0.613, "LDA": 0.611, "PBE0": 0.612, "ωB97M-V": 0.613, "Hartree–Fock": 0.614, "MP2": 0.612, "CCSD(T)": 0.613}, {"member": "Ca", "r²SCAN": 0.619, "LDA": 0.617, "PBE0": 0.619, "ωB97M-V": 0.619, "Hartree–Fock": 0.62}, {"member": "Sc", "r²SCAN": 0.624, "LDA": 0.622, "PBE0": 0.624, "ωB97M-V": 0.624, "Hartree–Fock": 0.625, "MP2": 0.623, "CCSD(T)": 0.624}, {"member": "Ti", "r²SCAN": 0.628, "LDA": 0.627, "PBE0": 0.628, "ωB97M-V": 0.628, "Hartree–Fock": 0.63, "MP2": 0.628, "CCSD(T)": 0.628}, {"member": "V", "r²SCAN": 0.632, "LDA": 0.631, "PBE0": 0.632, "ωB97M-V": 0.633, "Hartree–Fock": 0.634, "MP2": 0.632, "CCSD(T)": 0.632}, {"member": "Cr", "r²SCAN": 0.636, "LDA": 0.635, "PBE0": 0.636, "ωB97M-V": 0.637, "Hartree–Fock": 0.638, "MP2": 0.636, "CCSD(T)": 0.636}, {"member": "Mn", "r²SCAN": 0.64, "LDA": 0.639, "PBE0": 0.64, "ωB97M-V": 0.64, "Hartree–Fock": 0.641}, {"member": "Fe", "r²SCAN": 0.643, "LDA": 0.642, "PBE0": 0.643, "ωB97M-V": 0.643, "Hartree–Fock": 0.644}, {"member": "Co", "r²SCAN": 0.646, "LDA": 0.645, "PBE0": 0.646, "ωB97M-V": 0.646, "Hartree–Fock": 0.647}, {"member": "Ni", "r²SCAN": 0.649, "LDA": 0.648, "PBE0": 0.649, "ωB97M-V": 0.649, "Hartree–Fock": 0.65}, {"member": "Cu", "r²SCAN": 0.653, "LDA": 0.653, "PBE0": 0.653, "ωB97M-V": 0.654, "Hartree–Fock": 0.654}, {"member": "Zn", "r²SCAN": 0.658, "LDA": 0.657, "PBE0": 0.658, "ωB97M-V": 0.658, "Hartree–Fock": 0.659}, {"member": "Ga", "r²SCAN": 0.663, "LDA": 0.662, "PBE0": 0.663, "ωB97M-V": 0.663, "Hartree–Fock": 0.663}, {"member": "Ge", "r²SCAN": 0.667, "LDA": 0.666, "PBE0": 0.667, "ωB97M-V": 0.668, "Hartree–Fock": 0.668}, {"member": "As", "r²SCAN": 0.673, "LDA": 0.672, "PBE0": 0.673, "ωB97M-V": 0.673, "Hartree–Fock": 0.674, "MP2": 0.673, "CCSD(T)": 0.673}, {"member": "Se", "r²SCAN": 0.679, "LDA": 0.678, "PBE0": 0.679, "ωB97M-V": 0.679, "Hartree–Fock": 0.679, "MP2": 0.679, "CCSD(T)": 0.679}, {"member": "Br", "r²SCAN": 0.685, "LDA": 0.684, "PBE0": 0.685, "ωB97M-V": 0.685, "Hartree–Fock": 0.686, "MP2": 0.685, "CCSD(T)": 0.685}, {"member": "Kr", "r²SCAN": 0.692, "LDA": 0.691, "PBE0": 0.692, "ωB97M-V": 0.692, "Hartree–Fock": 0.693, "MP2": 0.692, "CCSD(T)": 0.692}, {"member": "Rb", "r²SCAN": 0.698, "LDA": 0.696, "PBE0": 0.698, "ωB97M-V": 0.698, "Hartree–Fock": 0.699, "MP2": 0.698, "CCSD(T)": 0.698}, {"member": "Sr", "r²SCAN": 0.703, "LDA": 0.701, "PBE0": 0.702, "ωB97M-V": 0.703, "Hartree–Fock": 0.704, "MP2": 0.702, "CCSD(T)": 0.703}, {"member": "Y", "r²SCAN": 0.707, "LDA": 0.705, "PBE0": 0.706, "ωB97M-V": 0.707, "Hartree–Fock": 0.708, "MP2": 0.707, "CCSD(T)": 0.707}, {"member": "Zr", "r²SCAN": 0.711, "LDA": 0.709, "PBE0": 0.71, "ωB97M-V": 0.711, "Hartree–Fock": 0.712, "MP2": 0.711, "CCSD(T)": 0.711}, {"member": "Nb", "r²SCAN": 0.714, "LDA": 0.713, "PBE0": 0.714, "ωB97M-V": 0.714, "Hartree–Fock": 0.715, "MP2": 0.714, "CCSD(T)": 0.714}, {"member": "Mo", "r²SCAN": 0.718, "LDA": 0.717, "PBE0": 0.718, "ωB97M-V": 0.718, "Hartree–Fock": 0.719, "MP2": 0.718, "CCSD(T)": 0.718}, {"member": "Tc", "r²SCAN": 0.722, "LDA": 0.72, "PBE0": 0.721, "ωB97M-V": 0.722, "Hartree–Fock": 0.723}, {"member": "Ru", "r²SCAN": 0.725, "LDA": 0.724, "PBE0": 0.725, "ωB97M-V": 0.725, "Hartree–Fock": 0.726}, {"member": "Rh", "r²SCAN": 0.728, "LDA": 0.727, "PBE0": 0.728, "ωB97M-V": 0.729, "Hartree–Fock": 0.729}, {"member": "Pd", "r²SCAN": 0.732, "LDA": 0.731, "PBE0": 0.732, "ωB97M-V": 0.733, "Hartree–Fock": 0.733}, {"member": "Ag", "r²SCAN": 0.736, "LDA": 0.735, "PBE0": 0.736, "ωB97M-V": 0.737, "Hartree–Fock": 0.737}, {"member": "Cd", "r²SCAN": 0.741, "LDA": 0.739, "PBE0": 0.741, "ωB97M-V": 0.741, "Hartree–Fock": 0.742}, {"member": "In", "r²SCAN": 0.744, "LDA": 0.743, "PBE0": 0.744, "ωB97M-V": 0.744, "Hartree–Fock": 0.745}, {"member": "Sn", "r²SCAN": 0.748, "LDA": 0.746, "PBE0": 0.748, "ωB97M-V": 0.748, "Hartree–Fock": 0.749}, {"member": "Sb", "r²SCAN": 0.752, "LDA": 0.751, "PBE0": 0.752, "ωB97M-V": 0.752, "Hartree–Fock": 0.754}, {"member": "Te", "r²SCAN": 0.756, "LDA": 0.754, "PBE0": 0.756, "ωB97M-V": 0.756, "Hartree–Fock": 0.758}, {"member": "I", "r²SCAN": 0.76, "LDA": 0.758, "PBE0": 0.76, "ωB97M-V": 0.76, "Hartree–Fock": 0.762, "MP2": 0.761, "CCSD(T)": 0.761}, {"member": "Xe", "r²SCAN": 0.763, "LDA": 0.762, "PBE0": 0.763, "ωB97M-V": 0.764, "Hartree–Fock": 0.766, "MP2": 0.765, "CCSD(T)": 0.765}, {"member": "Cs", "r²SCAN": 0.765, "LDA": 0.764, "PBE0": 0.765, "ωB97M-V": 0.766, "Hartree–Fock": 0.768, "MP2": 0.767, "CCSD(T)": 0.767}, {"member": "Ba", "r²SCAN": 0.766, "LDA": 0.764, "PBE0": 0.766, "ωB97M-V": 0.766, "Hartree–Fock": 0.769, "MP2": 0.767, "CCSD(T)": 0.768}, {"member": "La", "r²SCAN": 0.765, "LDA": 0.763, "PBE0": 0.765, "ωB97M-V": 0.765, "Hartree–Fock": 0.768}, {"member": "Lu", "r²SCAN": 0.753, "LDA": 0.752, "PBE0": 0.753, "ωB97M-V": 0.754, "Hartree–Fock": 0.754}, {"member": "Hf", "r²SCAN": 0.756, "LDA": 0.755, "PBE0": 0.756, "ωB97M-V": 0.756, "Hartree–Fock": 0.756}, {"member": "Ta", "r²SCAN": 0.758, "LDA": 0.757, "PBE0": 0.758, "ωB97M-V": 0.758, "Hartree–Fock": 0.759}, {"member": "W", "r²SCAN": 0.761, "LDA": 0.76, "PBE0": 0.761, "ωB97M-V": 0.761, "Hartree–Fock": 0.762}, {"member": "Re", "r²SCAN": 0.765, "LDA": 0.763, "PBE0": 0.765, "ωB97M-V": 0.765, "Hartree–Fock": 0.765}, {"member": "Os", "r²SCAN": 0.768, "LDA": 0.767, "PBE0": 0.768, "ωB97M-V": 0.768, "Hartree–Fock": 0.768}, {"member": "Ir", "r²SCAN": 0.771, "LDA": 0.77, "PBE0": 0.771, "ωB97M-V": 0.772, "Hartree–Fock": 0.772}, {"member": "Pt", "r²SCAN": 0.775, "LDA": 0.774, "PBE0": 0.775, "ωB97M-V": 0.776, "Hartree–Fock": 0.776}, {"member": "Au", "r²SCAN": 0.78, "LDA": 0.779, "PBE0": 0.78, "ωB97M-V": 0.78, "Hartree–Fock": 0.78}, {"member": "Hg", "r²SCAN": 0.785, "LDA": 0.783, "PBE0": 0.784, "ωB97M-V": 0.785, "Hartree–Fock": 0.785}, {"member": "Tl", "r²SCAN": 0.788, "LDA": 0.787, "PBE0": 0.788, "ωB97M-V": 0.788, "Hartree–Fock": 0.789}, {"member": "Pb", "r²SCAN": 0.792, "LDA": 0.791, "PBE0": 0.792, "ωB97M-V": 0.792, "Hartree–Fock": 0.793}, {"member": "Bi", "r²SCAN": 0.797, "LDA": 0.795, "PBE0": 0.797, "ωB97M-V": 0.797, "Hartree–Fock": 0.798}], "agreement": {"margin": 0.005, "all methods but Hartree–Fock": {"on_each_member's_sign": {"agree": 70, "disagree": 0}, "on_each_pair's_order": {"agree": 2337, "disagree": 0, "too_close_to_tell": 78}}, "all methods": {"on_each_member's_sign": {"agree": 70, "disagree": 0}, "on_each_pair's_order": {"agree": 2333, "disagree": 0, "too_close_to_tell": 82}}, "LDA against r²SCAN": {"on_each_member's_sign": {"agree": 70, "disagree": 0}, "on_each_pair's_order": {"agree": 2338, "disagree": 0, "too_close_to_tell": 77}, "mean_difference": -0.00116, "mean_absolute_difference_as_percent_of_the_mean_size": 0.2, "mean_absolute_difference_in_changes_between_members_as_percent_of_their_mean_size": 0.4}, "PBE0 against r²SCAN": {"on_each_member's_sign": {"agree": 70, "disagree": 0}, "on_each_pair's_order": {"agree": 2339, "disagree": 0, "too_close_to_tell": 76}, "mean_difference": -8.57e-05, "mean_absolute_difference_as_percent_of_the_mean_size": 0.0, "mean_absolute_difference_in_changes_between_members_as_percent_of_their_mean_size": 0.1}, "ωB97M-V against r²SCAN": {"on_each_member's_sign": {"agree": 70, "disagree": 0}, "on_each_pair's_order": {"agree": 2338, "disagree": 0, "too_close_to_tell": 77}, "mean_difference": 0.000229, "mean_absolute_difference_as_percent_of_the_mean_size": 0.0, "mean_absolute_difference_in_changes_between_members_as_percent_of_their_mean_size": 0.3}, "MP2 against r²SCAN": {"on_each_member's_sign": {"agree": 30, "disagree": 0}, "on_each_pair's_order": {"agree": 422, "disagree": 0, "too_close_to_tell": 13}, "mean_difference": 3.33e-05, "mean_absolute_difference_as_percent_of_the_mean_size": 0.1, "mean_absolute_difference_in_changes_between_members_as_percent_of_their_mean_size": 0.5}, "CCSD(T) against r²SCAN": {"on_each_member's_sign": {"agree": 30, "disagree": 0}, "on_each_pair's_order": {"agree": 422, "disagree": 0, "too_close_to_tell": 13}, "mean_difference": 0.000233, "mean_absolute_difference_as_percent_of_the_mean_size": 0.1, "mean_absolute_difference_in_changes_between_members_as_percent_of_their_mean_size": 0.4}, "Hartree–Fock against r²SCAN": {"on_each_member's_sign": {"agree": 70, "disagree": 0}, "on_each_pair's_order": {"agree": 2335, "disagree": 0, "too_close_to_tell": 80}, "mean_difference": 0.00101, "mean_absolute_difference_as_percent_of_the_mean_size": 0.2, "mean_absolute_difference_in_changes_between_members_as_percent_of_their_mean_size": 0.5}}}]}